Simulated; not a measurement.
{"material": "amorphous SiO₂/largely crystalline HfO₂ with an oxide layer of 75% In and 25% Ta", "family": "dipole layers between amorphous silica and largely crystalline hafnia", "design": {"dopant": "Ta", "codopant": "In", "share": 75}, "added_cations_1e14_per_cm2": {"In": 5.44, "Ta": 1.81}, "method": "Learned potentials made this structure. NEP89 quenched the two films, and PET-MAD relaxed them, and then, with every mass set to 25 u, melted the middle of the stack at 5000 K, held it at 3200 K for 4.5 ps, cooled it to 1400 K in 9 ps and then to 100 K, and relaxed it. r²SCAN at 500 eV (PAW, Γ point, dipole correction) then relaxed it for up to 12 steps, towards 0.12 eV/Å. Atoms tagged 0 stayed where the potentials put them, and those tagged 2 moved as one body. The undoped stacks' and crystalline oxides' values were calculated beforehand in the DFT code, with the same PAW files. A threshold shift is the vacuum step of a blank, which is the same stack with a layer of HfO₂, less this stack's.", "check_against_measurements": "This method missed its check: for six elements, differences between mean shifts were 0.32 V off, where 0.25 was allowed and predicting no change gives 0.44. That supports a large change's direction, and not its size. The other quantities are unchecked. No measured shift was compared for In.", "limits": "There is no silicon channel, gate metal or fixed charge, and the layer was put at the interface by hand. The potentials have no explicit long-range electrostatics. PET-MAD's energies favour large dipoles more than r²SCAN's do, so it probably exaggerates differences between layers. The slab's free faces can set its gap. The melt's height is fixed by an assumed volume for each oxide, which the added thickness mostly repeats.", "note": "This is one small glass. Its step scatters from glass to glass by 0.6 to 1.2 V, depending on the layer, so only the mean of many is a prediction. A state's shares are as the DFT code divides it among the atoms, and another division would give other shares.", "zero_of_the_shifts": "The blank only adds HfO₂ to HfO₂, which should shift nothing, yet its vacuum step lies 0.26 ± 0.05 V from that of the stack with no layer, for an unknown cause. So the zero of these shifts is unsure by about that much, and those from the blank were mostly more negative than the measured ones. This layer's mean shift is negative from the blank and positive from the stack with no layer, so the calculation doesn't show which way it moves a threshold.", "threshold_shift_of_all_cells_V": {"mean": -0.159, "standard_error": 0.066, "cells": 127, "mean_from_the_stack_with_no_layer": 0.106}, "r2SCAN": {"vacuum_step_hafnia_less_silica_eV": -1.511, "slab_gap_eV": 3.379, "highest_filled_state_shares": {"O": 0.95, "Si": 0.0, "Hf": 0.04, "In": 0.02, "Ta": 0.0}, "lowest_empty_state_shares": {"O": 0.54, "Si": 0.06, "Hf": 0.02, "In": 0.34, "Ta": 0.03}, "threshold_shift_V": 0.094, "largest_force_left_eV_per_angstrom": 0.097, "dopants": {"In": {"effective_coordination_number": 4.57, "oxygen_bond_angstrom": 2.111, "share_of_its_oxygens_on_Si": 0.65, "share_of_its_oxygens_on_Hf": 0.38}, "Ta": {"effective_coordination_number": 4.78, "oxygen_bond_angstrom": 1.931, "share_of_its_oxygens_on_Si": 0.5, "share_of_its_oxygens_on_Hf": 0.4}}, "Si_O_Si_bridges": 37, "oxygens_on_one_Si": 22, "O_O_bonds": 0}, "structure_from_the_learned_potentials": {"cell_angstrom": [10.5, 10.5, 29.0], "elements": "O O O O O O Si O O O O O Si Si O O Si O O Si O O Si Si O O O Si O Si Si O O O O O Si O O O Si O O Si Si Si O Si Si Si Si Si O O Si Si O O O O O Si O O Si O O O O O O O Hf O Hf Hf O Hf Hf Hf O Hf O O O O O O O Hf Hf O Hf Hf O O O O Hf O O O Hf O O O O Hf O O O O O Hf O O O Hf Hf Hf O Hf O O O Hf Hf O O O O O O O O O O Hf Hf O O O Hf O O O In O Ta O O In In Ta O O O In In O In O O O O O", "tags": "1101110100001111010000111111010101100110101000101111100111111001100000012111212122221221212121112122112121121112211121111222212211221222212111221111111111111111111111", "positions_angstrom": [[7.925, 6.118, 11.313], [5.144, 9.661, 11.989], [5.738, 10.232, 6.153], [6.72, 7.55, 13.157], [2.422, 0.248, 13.162], [4.946, 2.001, 9.862], [6.43, 6.566, 7.381], [2.378, 9.85, 16.736], [1.25, 0.537, 7.266], [0.655, 1.933, 5.145], [3.642, 8.702, 6.591], [6.142, 5.999, 8.903], [6.306, 7.358, 16.595], [4.918, 6.475, 9.819], [10.046, 1.37, 8.976], [1.032, 2.385, 11.502], [0.728, 7.141, 7.782], [2.364, 2.113, 9.074], [9.621, 7.134, 5.235], [8.644, 1.46, 8.12], [10.139, 5.967, 7.539], [3.02, 0.403, 5.473], [3.284, 4.95, 11.882], [6.015, 0.291, 12.64], [6.8, 3.764, 10.937], [6.792, 1.223, 11.517], [2.562, 8.439, 11.778], [10.354, 7.04, 14.551], [0.461, 9.756, 5.04], [7.2, 7.53, 11.567], [0.999, 1.764, 8.302], [4.069, 5.293, 10.484], [2.16, 6.698, 7.129], [0.914, 7.351, 9.352], [3.623, 3.507, 12.439], [4.944, 6.432, 6.666], [1.363, 0.512, 5.649], [7.575, 2.242, 9.093], [8.149, 8.746, 11.213], [7.773, 0.113, 7.894], [3.626, 1.146, 9.399], [8.379, 9.39, 5.723], [5.183, 3.581, 16.331], [7.14, 9.61, 6.78], [4.124, 10.233, 6.53], [3.674, 7.267, 7.302], [0.057, 6.674, 13.007], [10.28, 2.947, 6.13], [0.46, 3.846, 11.758], [8.049, 4.544, 11.616], [2.101, 10.006, 11.733], [6.49, 2.295, 10.299], [5.261, 0.934, 13.935], [0.056, 8.493, 7.186], [9.87, 8.713, 5.734], [7.511, 7.722, 14.554], [7.358, 10.228, 13.481], [0.481, 9.766, 11.55], [3.564, 6.106, 12.945], [7.092, 6.443, 15.47], [8.371, 0.23, 16.639], [9.252, 5.818, 6.183], [8.962, 2.128, 6.668], [5.66, 7.368, 10.965], [6.717, 3.25, 16.683], [9.746, 4.379, 5.539], [3.961, 7.389, 8.897], [6.796, 8.162, 7.444], [7.65, 5.815, 6.588], [4.055, 0.388, 8.024], [0.745, 3.134, 7.446], [2.968, 0.191, 10.536], [5.215, 6.727, 22.43], [1.747, 4.219, 20.239], [5.205, 0.795, 18.512], [9.521, 4.887, 17.248], [5.215, 2.843, 23.903], [7.083, 8.203, 19.769], [3.465, 4.139, 23.533], [1.919, 0.385, 18.439], [1.715, 2.844, 23.906], [6.966, 9.39, 23.531], [10.465, 0.36, 22.145], [6.965, 2.889, 21.949], [10.469, 6.528, 18.285], [5.218, 8.095, 23.901], [5.215, 0.036, 23.955], [2.657, 5.609, 16.01], [3.463, 2.888, 21.948], [1.77, 5.551, 18.724], [3.465, 9.39, 23.531], [9.054, 9.281, 19.276], [6.963, 4.139, 23.533], [0.166, 2.886, 19.755], [7.086, 7.396, 17.973], [1.825, 1.624, 20.251], [3.465, 0.361, 22.141], [5.235, 0.401, 16.503], [8.713, 6.726, 22.431], [10.469, 8.14, 21.944], [3.738, 8.574, 14.73], [8.743, 1.786, 20.242], [10.466, 9.387, 23.532], [9.06, 8.136, 14.427], [3.466, 5.612, 22.144], [0.802, 3.973, 17.875], [5.056, 1.69, 20.294], [1.715, 6.725, 22.429], [0.052, 1.263, 18.361], [6.829, 2.192, 18.013], [9.119, 4.185, 19.286], [8.716, 8.094, 23.902], [8.715, 0.036, 23.96], [8.601, 0.56, 18.546], [2.658, 7.4, 18.068], [7.541, 4.507, 17.192], [10.466, 2.887, 21.951], [6.892, 0.407, 15.391], [10.387, 7.905, 19.789], [3.684, 3.266, 19.912], [1.385, 9.324, 19.563], [5.216, 1.476, 22.43], [3.466, 8.139, 21.946], [1.715, 5.285, 23.956], [5.215, 5.285, 23.958], [3.273, 3.7, 16.533], [1.715, 1.476, 22.433], [8.716, 2.845, 23.906], [5.187, 7.498, 20.16], [5.359, 4.292, 20.057], [8.712, 5.285, 23.959], [6.964, 5.612, 22.143], [1.737, 6.895, 20.347], [6.969, 8.14, 21.945], [1.715, 8.094, 23.9], [6.968, 0.364, 22.143], [1.716, 0.035, 23.958], [3.327, 8.241, 19.822], [10.464, 4.139, 23.535], [2.666, 2.212, 15.264], [6.712, 10.117, 19.118], [8.63, 6.986, 20.363], [8.717, 1.477, 22.434], [10.463, 5.612, 22.145], [9.427, 1.361, 13.614], [1.134, 7.74, 15.268], [3.504, 0.186, 15.142], [3.412, 2.026, 18.089], [2.855, 7.518, 16.123], [9.835, 5.859, 15.508], [6.689, 8.738, 15.597], [7.228, 3.583, 19.889], [4.337, 7.97, 12.806], [9.171, 3.049, 14.294], [3.473, 4.615, 18.325], [1.615, 5.02, 11.436], [0.274, 3.789, 13.429], [0.914, 7.241, 11.304], [2.204, 2.313, 13.237], [4.749, 7.204, 16.686], [9.153, 10.194, 12.337], [9.543, 4.166, 11.047], [3.81, 9.988, 19.086], [7.318, 2.476, 15.348], [8.06, 4.19, 13.206], [9.712, 3.235, 16.026]]}, "structure_after_r2SCAN": {"cell_angstrom": [10.5, 10.5, 29.0], "elements": "O O O O O O Si O O O O O Si Si O O Si O O Si O O Si Si O O O Si O Si Si O O O O O Si O O O Si O O Si Si Si O Si Si Si Si Si O O Si Si O O O O O Si O O Si O O O O O O O Hf O Hf Hf O Hf Hf Hf O Hf O O O O O O O Hf Hf O Hf Hf O O O O Hf O O O Hf O O O O Hf O O O O O Hf O O O Hf Hf Hf O Hf O O O Hf Hf O O O O O O O O O O Hf Hf O O O Hf O O O In O Ta O O In In Ta O O O In In O In O O O O O", "tags": "1101110100001111010000111111010101100110101000101111100111111001100000012111212122221221212121112122112121121112211121111222212211221222212111221111111111111111111111", "positions_angstrom": [[8.003, 6.189, 11.334], [5.239, 9.766, 12.044], [5.738, 10.232, 6.153], [6.84, 7.67, 13.145], [2.532, 0.336, 13.188], [4.977, 2.099, 9.81], [6.43, 6.566, 7.381], [2.567, 10.009, 16.768], [1.25, 0.537, 7.266], [0.655, 1.933, 5.145], [3.642, 8.702, 6.591], [6.142, 5.999, 8.903], [6.47, 7.483, 16.571], [4.977, 6.561, 9.84], [10.048, 1.369, 8.975], [1.14, 2.498, 11.499], [0.728, 7.141, 7.782], [2.369, 2.114, 9.061], [9.621, 7.134, 5.235], [8.644, 1.46, 8.12], [10.139, 5.967, 7.539], [3.02, 0.403, 5.473], [3.381, 5.064, 11.983], [6.11, 0.416, 12.655], [6.899, 3.855, 10.885], [6.804, 1.354, 11.513], [2.712, 8.503, 11.785], [10.518, 7.236, 14.566], [0.461, 9.756, 5.04], [7.31, 7.62, 11.546], [0.999, 1.764, 8.302], [4.182, 5.412, 10.605], [2.16, 6.698, 7.129], [0.919, 7.363, 9.348], [3.701, 3.614, 12.532], [4.944, 6.432, 6.666], [1.363, 0.512, 5.649], [7.589, 2.277, 9.062], [8.304, 8.815, 11.236], [7.773, 0.113, 7.894], [3.671, 1.201, 9.38], [8.379, 9.39, 5.723], [5.342, 3.75, 16.313], [7.14, 9.61, 6.78], [4.124, 10.233, 6.53], [3.674, 7.267, 7.302], [0.231, 6.822, 13.042], [10.28, 2.947, 6.13], [0.572, 3.962, 11.759], [8.149, 4.607, 11.592], [2.245, 10.07, 11.767], [6.521, 2.386, 10.273], [5.39, 1.066, 13.967], [0.056, 8.493, 7.186], [9.87, 8.713, 5.734], [7.659, 7.878, 14.523], [7.471, 10.362, 13.477], [0.622, 9.796, 11.582], [3.693, 6.203, 13.064], [7.294, 6.597, 15.45], [8.511, 0.393, 16.666], [9.252, 5.818, 6.183], [8.962, 2.128, 6.668], [5.779, 7.505, 10.914], [6.874, 3.426, 16.681], [9.746, 4.379, 5.539], [3.961, 7.389, 8.897], [6.796, 8.162, 7.444], [7.65, 5.815, 6.588], [4.055, 0.388, 8.024], [0.745, 3.134, 7.446], [3.082, 0.263, 10.564], [5.416, 6.938, 22.437], [1.936, 4.422, 20.232], [5.402, 0.968, 18.538], [9.713, 5.054, 17.241], [5.416, 3.054, 23.91], [7.283, 8.384, 19.767], [3.666, 4.35, 23.54], [2.109, 0.562, 18.452], [1.916, 3.055, 23.913], [7.168, 9.601, 23.538], [10.666, 0.571, 22.152], [7.166, 3.1, 21.956], [10.674, 6.7, 18.292], [5.419, 8.306, 23.908], [5.416, 0.246, 23.962], [2.73, 5.77, 16.102], [3.664, 3.099, 21.955], [1.982, 5.734, 18.702], [3.666, 9.601, 23.538], [9.259, 9.442, 19.24], [7.164, 4.35, 23.54], [0.368, 3.079, 19.754], [7.224, 7.59, 17.962], [2.025, 1.824, 20.254], [3.666, 0.572, 22.148], [5.414, 0.548, 16.532], [8.914, 6.936, 22.438], [10.67, 8.351, 21.952], [3.897, 8.724, 14.752], [8.933, 1.97, 20.248], [10.667, 9.598, 23.539], [9.207, 8.339, 14.358], [3.668, 5.823, 22.151], [0.993, 4.134, 17.882], [5.265, 1.898, 20.298], [1.916, 6.936, 22.436], [0.244, 1.438, 18.376], [6.988, 2.394, 18.024], [9.294, 4.355, 19.267], [8.917, 8.305, 23.909], [8.916, 0.247, 23.967], [8.805, 0.728, 18.562], [2.882, 7.591, 18.082], [7.726, 4.682, 17.149], [10.667, 3.098, 21.958], [7.044, 0.541, 15.403], [10.59, 8.078, 19.792], [3.879, 3.462, 19.921], [1.582, 9.504, 19.567], [5.418, 1.687, 22.437], [3.668, 8.35, 21.953], [1.916, 5.496, 23.963], [5.416, 5.496, 23.965], [3.429, 3.84, 16.548], [1.916, 1.686, 22.44], [8.918, 3.056, 23.913], [5.388, 7.692, 20.172], [5.543, 4.496, 20.085], [8.913, 5.496, 23.966], [7.165, 5.822, 22.15], [1.946, 7.078, 20.344], [7.17, 8.351, 21.952], [1.916, 8.305, 23.907], [7.169, 0.574, 22.15], [1.917, 0.246, 23.965], [3.528, 8.431, 19.842], [10.665, 4.35, 23.542], [2.805, 2.344, 15.286], [6.91, 10.306, 19.163], [8.829, 7.177, 20.366], [8.918, 1.688, 22.441], [10.664, 5.823, 22.152], [9.586, 1.41, 13.687], [1.284, 7.954, 15.285], [3.671, 0.34, 15.161], [3.605, 2.204, 18.093], [3.012, 7.685, 16.139], [9.977, 6.095, 15.546], [6.837, 8.878, 15.58], [7.403, 3.753, 19.896], [4.472, 8.056, 12.84], [9.291, 3.119, 14.305], [3.677, 4.775, 18.323], [1.73, 5.142, 11.49], [0.37, 3.891, 13.428], [1.008, 7.374, 11.294], [2.267, 2.398, 13.262], [4.918, 7.27, 16.616], [9.329, 10.156, 12.483], [9.66, 4.281, 11.033], [4.003, 10.184, 19.124], [7.476, 2.612, 15.368], [8.17, 4.208, 13.173], [9.892, 3.414, 16.006]]}, "run_times": ["melt and quench of 2 cells with the learned potential PET-MAD, 64 runs (166 atoms): 2,047 to 6,101 s each on 4 vCPUs (AMD EPYC, Intel Xeon).", "r²SCAN relaxation, 128 runs (166 atoms): 127 to 1,337 s each on 16 vCPUs (AMD EPYC, Intel Xeon).", "HSE06 single point, 4 runs (166 atoms): 655 to 1,292 s each on 16 vCPUs (AMD EPYC, Intel Xeon)."]}